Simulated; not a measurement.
{"formula": "ScCuSi", "space_group": "P-62m", "property": "pair of antisites", "of": {"defect": "Cu and Si on each other's sites", "charge": 0}, "method": {"name": "r²SCAN supercell, relaxed in a fixed cell", "program": "dft", "known_error": "It wasn't checked against measurement; in our tests larger cells changed it by up to 0.52 eV, and may change it by more where the two atoms aren't neighbours or leave their sites."}, "notes": ["Two nearby atoms of unlike elements, from among Cu, Sc and Si, were exchanged in a supercell of 54 atoms that repeats every 10.1 Å, and all atoms were relaxed in the fixed cell.", "An element's sites are numbered in the order in which the structure lists them."], "structure": {"cell": {"a": 6.382, "c": 3.935}, "sites": [["Sc", "3f", 0.431, 0, 0], ["Cu", "3g", 0.758, 0, 0.5], ["Si", "1a", 0, 0, 0], ["Si", "2d", "1/3", "2/3", 0.5]], "relaxed_in": "r²SCAN", "starting_structure": "a calculated one from the Materials Project"}, "values": {"energy_to_exchange_two_nearby_atoms_eV": 1.39}, "ground_state": {"method": "r²SCAN", "program": "dft", "energy_above_hull_meV_per_atom": 0, "magnetic_order": "none"}, "notes_on_the_results": {"notes": ["The cheapest pair is Cu–Si1 (2.50 Å), whose exchange takes 1.39 eV.", "The mean distance to the atoms that were nearest to each site goes from 2.55 to 2.53 Å with Si on Cu's site (3 Cu and 3 Si, which end at 2.34 to 2.58 Å) and from 2.58 to 2.56 Å with Cu on Si1's site (3 Sc, 1 Si and 5 Cu, which end at 2.34 to 2.66 Å).", "A learned potential (PET-OMat) gave DFT its first guesses, and found no other low minimum by pushing the atoms around this pair, leaving aside any in which it goes back. Also relaxed: Cu–Si2 (2.47 Å), 0.64 eV higher. That comparison is only on the relaxation's coarser k-points. Further pairs were relaxed only with that potential, which puts Cu–Sc (2.87 Å), Cu–Sc (3.09 Å), Sc–Si1 (2.75 Å) and Sc–Si2 (2.73 Å) higher, though it can misrank them."]}, "run_times": {"this_property": ["The learned potential PET-OMat, relaxations of a supercell with an antisite pair (54 atoms, 6 defect positions): 24 s on 16 vCPUs (Intel Xeon).", "r²SCAN relaxation in a fixed cell, 3 runs (54 atoms, 3×3×3 k-mesh): from 45 s to 63 s (both of those: 4 steps) on 16 vCPUs (AMD EPYC), summing to 2.8 min.", "r²SCAN single point, 5 runs (54 atoms): from 72 s (3×3×3 k-mesh, spin-polarised) to 2.9 min (243 k-points) on 16 vCPUs (AMD EPYC), summing to 8.7 min.", "r²SCAN single point, 2 runs (9 atoms): 9 s (162 k-points) and 24 s (1,458 k-points) on 4 vCPUs (AMD EPYC).", "Together these used 3.2 vCPU-hours.", "Its runs, timed or not, include those on the perfect crystal."]}}